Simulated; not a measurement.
{"material": "amorphous As₈Se₈₇S₅", "nominal_atomic_percent": {"As": 8.0, "S": 5.0, "Se": 87.0}, "how_its_cells_were_made": "A learned potential (a NEP) cooled 6 melts of about 100 atoms (starting temperature 1200 K) at 0.7 K/ps, under 0.3 GPa, and another, PET-MAD, annealed them. VASP, in r²SCAN+rVV10 without spin, then relaxed each glass's atoms and volume at 0 K. The melts were cooled under a load, which was chosen to bring six trial glasses near their measured densities. So fast a quench leaves more disorder than a real glass has, and the composition may really crystallise or unmix.", "cell": "Number 5 of 6. One cell's values scatter about the glass's.", "atoms_in_the_cell": {"As": 8, "S": 5, "Se": 87}, "structure": {"method": "A learned potential's quench, last relaxed in r²SCAN+rVV10 by our DFT code.", "cubic_cell_side_angstrom": 14.492, "positions_angstrom": {"As": [[6.64, 14.39, 8.27], [2.03, 11.89, 0.88], [0.42, 6.08, 2.84], [7.02, 12.46, 10.88], [6.37, 1.2, 14.29], [10.31, 11.64, 10.24], [0.51, 11.02, 5.84], [4.61, 5.83, 7.12]], "S": [[9.17, 4.83, 13.23], [2.38, 11.9, 3.1], [2.76, 10.79, 6.12], [3.31, 14.29, 6.55], [11.44, 12.73, 6.1]], "Se": [[1.42, 14.22, 0.63], [9.92, 8.71, 8.78], [5.11, 9.04, 14.37], [5.95, 7.82, 12.63], [13.03, 6.03, 1.34], [11.23, 5.4, 8.97], [7.39, 1.7, 12.16], [5.46, 3.63, 6.5], [10.98, 12.11, 2.71], [10.83, 13.91, 10.96], [0.09, 8.22, 8.72], [6.44, 5.21, 0.59], [14.32, 8.12, 12.91], [4.26, 9.0, 3.23], [13.96, 2.93, 10.42], [0.71, 12.83, 4.22], [1.54, 12.49, 12.35], [13.75, 2.44, 1.61], [10.84, 9.43, 6.63], [6.82, 8.92, 7.5], [5.57, 5.56, 9.36], [2.44, 8.28, 8.63], [9.45, 2.19, 7.02], [2.47, 2.61, 4.47], [3.32, 5.65, 12.43], [8.2, 3.64, 3.77], [5.47, 8.94, 10.48], [0.46, 1.8, 8.55], [13.28, 1.8, 13.9], [9.41, 2.1, 2.39], [2.2, 3.22, 7.97], [12.84, 6.16, 6.2], [4.74, 3.36, 4.28], [14.25, 11.03, 0.54], [10.34, 14.1, 13.24], [8.97, 4.91, 9.5], [1.33, 8.13, 2.03], [9.01, 12.84, 3.77], [7.84, 6.6, 1.76], [14.21, 6.08, 11.78], [6.4, 9.89, 3.75], [4.34, 4.2, 10.78], [8.64, 10.98, 11.82], [6.89, 10.57, 0.42], [8.75, 7.98, 14.45], [10.78, 8.78, 0.8], [12.2, 0.21, 5.5], [9.73, 4.67, 5.2], [9.52, 8.44, 4.99], [10.48, 11.15, 0.63], [6.74, 6.84, 6.48], [11.72, 3.31, 10.1], [12.16, 10.53, 11.25], [12.41, 12.14, 8.02], [10.59, 6.57, 4.03], [8.29, 1.51, 8.94], [1.57, 4.2, 5.92], [11.72, 1.61, 7.31], [4.43, 6.63, 3.39], [14.02, 9.68, 2.41], [2.96, 8.61, 6.36], [14.23, 7.4, 4.76], [11.66, 8.35, 10.28], [1.45, 10.72, 10.69], [7.61, 12.17, 8.53], [0.22, 12.51, 7.71], [8.19, 0.08, 2.37], [3.7, 0.02, 10.1], [4.16, 5.93, 1.19], [4.92, 13.73, 5.2], [6.86, 0.41, 5.95], [1.92, 9.0, 12.15], [12.45, 14.1, 14.24], [3.4, 2.7, 1.36], [4.6, 2.73, 13.77], [1.25, 4.78, 13.04], [14.24, 5.96, 8.1], [5.6, 12.42, 1.07], [9.45, 2.75, 12.73], [8.54, 6.11, 11.41], [6.17, 10.66, 5.91], [1.49, 14.34, 10.96], [3.22, 0.47, 2.01], [4.99, 11.11, 11.09], [5.21, 13.69, 13.6], [12.17, 4.04, 2.27], [3.54, 12.94, 8.34]]}}, "density": {"method": "The volume that VASP's r²SCAN+rVV10 gave after the learned potential's quench.", "known_error": "It was about 4% under the measured density in 32 chalcogenide glasses and films.", "g_per_cm3": 4.16}, "thermal_conductivity": {"method": "Calculated by the harmonic theory of Allen and Feldman, in r²SCAN+rVV10 without spin, by our plane-wave PAW DFT code. That relaxed the cell's atoms again at its volume, to 0.003 eV/Å, and found its force constants by perturbation theory, at 300 eV and Γ. They were interpolated to 4×4×4 wavevectors, with the long-ranged forces of the Born charges. A mode's diffusivity sums its couplings to the others by the heat flux, and we gave that sum's delta function a Gaussian's standard deviation of 0.35 meV, which is four spacings of the lower half of the modes. The modes have Bose–Einstein statistics, and the structure is frozen at every temperature. Anharmonicity, the long free paths of sound waves, any electrons' heat and a film's interfaces are left out.", "known_error": "It usually reads low, and it failed its check on changes. For about 35 chalcogenide glasses and films at room temperature, it gave a median of about 0.75 of the measured value, and 0.6 to 1.15 for eight in ten. Most bulk selenides read about 0.7, as did Ge₂Sb₂Te₅, the best-measured film, while one laboratory's films and two Te-rich glasses mostly read high. It followed the changes among bulk Ge–Ga–Se glasses, but among like tellurides it did worse than assuming none. Other temperatures are unchecked, and many such glasses soften or crystallise below 600 K.", "at_300_k_w_per_m_k": 0.136, "along_x_y_and_z_at_300_k_w_per_m_k": [0.12, 0.161, 0.129], "by_temperature_w_per_m_k": {"100 K": 0.126, "150 K": 0.132, "200 K": 0.134, "250 K": 0.136, "300 K": 0.136, "400 K": 0.137, "500 K": 0.137, "600 K": 0.138}}, "dielectric_response": {"method": "Perturbation theory in r²SCAN+rVV10 by our DFT code, on one shifted k-point, with the ions' part from the harmonic modes at Γ. One soft mode can dominate that part in a cell.", "known_error": "These weren't checked against measurements, and defect levels in a quenched cell's gap can inflate them. In 99 chalcogenide cells the electronic constant was a median 6% above that of a method in VASP, and the static one 9%.", "electronic_dielectric_constant": 7.55, "static_dielectric_constant": 9.13, "mean_born_charges_e": {"As": 1.41, "S": -0.38, "Se": -0.11}}, "run_times": ["r²SCAN+rVV10 relaxation, perturbation theory with a field and Allen–Feldman sums in our DFT code (100 atoms): 1,207 s on 16 vCPUs (AMD EPYC)."]}